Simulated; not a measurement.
{"formula": "LiFeP2O7", "space_group": "C2", "property": "effective masses", "method": {"name": "r²SCAN+U without spin–orbit coupling or phonons, as the bare bands' conductivity masses, averaged over each edge's carriers at 300 K", "program": "The DFT code and BoltzTraP2 26.3.1"}, "notes": ["A carrier's mass is the harmonic mean over directions.", "The distance to the next band is the least at one k-point, among the states within 0.1 eV of the edge.", "The moments are held in their order, which a real crystal may have lost at 300 K. Another order, even of nearly the same energy, can halve or double a heavy mass.", "Values are capped at 50 mₑ. A heavier mass is only rough, and the interpolation's noise can make it far too light.", "These masses can depend strongly on the U, and with the same U two codes differed by a quarter in one of our tests. Real carriers in such a crystal may hop as small polarons, which are left out.", "The remaining notes are on the crystal's structure and ground state.", "In our tests on oxides, the gap in r²SCAN with a U missed measured ones by 0.5 eV on average, and was about as often too wide as too narrow.", "r²SCAN+U can choose the wrong magnetic order, or give one to a crystal that really has none."], "caution": "Some of these results are doubtful; see the notes after them.", "structure": {"cell": {"a": 6.523, "b": 8.125, "c": 4.511, "beta": 103.65}, "sites": [["Li", "2a", 0, 0, 0], ["Fe", "2a", 0, 0.3753, 0], ["P", "4c", 0.2084, 0.7101, 0.4102], ["O", "2b", 0, 0.7753, 0.5], ["O", "4c", 0.1275, 0.1937, 0.2885], ["O", "4c", 0.1701, 0.5449, 0.2536], ["O", "4c", 0.2492, 0.8467, 0.1991]], "relaxed_in": "r²SCAN+U (U = 2.5 eV on Fe)", "starting_structure": "a calculated one from the Materials Project"}, "values": {"electron_mass_mₑ": "over 50", "electron_masses_by_direction_mₑ": {"along b": 34, "along a": 39, "normal to the ab plane": "over 50"}, "electron_density_of_states_mass_mₑ": 25, "effective_density_of_conduction_states_at_300_K_per_cm3": 3.1e+21, "distance_to_the_next_conduction_band_of_its_spin_eV": 0.01, "hole_mass_mₑ": 3.9, "hole_masses_by_direction_mₑ": {"at 25° from [101]": 1.7, "along b": 9.3, "at 4° from [10−1]": 13}, "hole_density_of_states_mass_mₑ": 6.0, "effective_density_of_valence_states_at_300_K_per_cm3": 3.7e+20, "distance_to_the_next_valence_band_of_its_spin_eV": 0.21}, "ground_state": {"method": "r²SCAN+U", "program": "dft", "energy_above_hull_meV_per_atom": 0, "magnetic_order": "antiferromagnetic"}, "notes_on_the_results": {"notes": ["Electrons: 34.4 mₑ along b, 39.3 along a and 3000 normal to the ab plane, with a harmonic mean of 55. Their density-of-states mass, with all bands and valleys, is 24.7 mₑ. At the edge's own wavevector, the next band of its spin lies 0.04 eV higher. Among the states within 0.1 eV of the edge, that vertical distance falls to about 0.01 eV.", "The magnetic cell is twice as large as the crystal's primitive cell. That folds the bands, so the next band can be the same one, brought from another wavevector."], "on_the_method": {"known_error": "We have no test on magnets or on bands as narrow as its electrons' and holes', whose masses depend strongly on the functional and the U, and whose real carriers often hop as small polarons."}}, "run_times": {"this_property": ["r²SCAN+U single point with band energies, 6 runs (22 atoms, 180 k-points, spin-polarised): from 15 s (bands at 1 k-point) to 2.4 min (bands at 320 k-points) on 16 vCPUs, summing to 6.6 min.", "BoltzTraP2, band interpolation and Boltzmann transport (22 atoms, 18 bands, 396 irreducible k-points): 9 s on 4 vCPUs (AMD EPYC).", "Together these used 1.8 vCPU-hours."]}}